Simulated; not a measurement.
{"formula": "Y2ReO5", "space_group": "I4/m", "property": "band gap", "method": {"name": "HSE06, without phonons or spin–orbit coupling, but for the values that name the coupling", "program": "dft", "known_error": "In our tests on 25 oxides of early transition metals to which it gave 2 to 4 eV, HSE06 missed the measured gap, mostly an edge of absorption, by 0.4 eV on average, and was usually too wide."}, "notes": ["HSE06's band edges were sought on its k-mesh, at points where the ground state's bands lie at or near their edges, and where its own levels pointed to a narrower gap. So a place that symmetry doesn't fix is usually taken from those bands, and is only rough.", "The change that spin–orbit coupling makes to the gap is from HSE06 made self-consistent with it.", "Coordinates of k are in the reciprocal axes of the conventional cell."], "caution": "The crystal's structure or ground state is in some doubt; see the notes after the results.", "structure": {"cell": {"a": 8.573, "c": 5.699}, "sites": [["Y", "8h", 0.1023, 0.3218, 0], ["Re", "4e", 0, 0, 0.306], ["O", "4d", 0, 0.5, 0.25], ["O", "16i", 0.0991, 0.8051, 0.2397]], "relaxed_in": "r²SCAN", "starting_structure": "a calculated one from the Open Quantum Materials Database"}, "values": {"band_gap_eV": 2.02, "gap_type": "indirect, but nearly direct", "valence_top_at": "near k = (0.5, 0.5, 0.44)", "conduction_bottom_at": "zone-boundary point k = (0.5, 0.5, 0.5)", "least_direct_gap_eV": 2.04, "least_direct_gap_at": "zone-boundary point k = (0.5, 0.5, 0.5)", "band_gap_with_spin_orbit_eV": 1.9, "least_direct_gap_with_spin_orbit_eV": 1.92}, "ground_state": {"method": "r²SCAN", "program": "dft", "energy_above_hull_meV_per_atom": 13, "band_gap_eV": 1.33, "band_gap_with_spin_orbit_eV": 1.18, "magnetic_order": "none"}, "notes_on_the_results": {"notes": ["At their nearest, the two edges' k-points lie 0.07 Å⁻¹ apart.", "The remaining notes are on the crystal's structure and ground state.", "Another structure of this formula, one from the Materials Project in space group P4/n, lies 9 meV per atom below the crystal."]}, "run_times": {"this_property": ["HSE06 single point with band energies, 2 runs (16 atoms): 9 s (3×3×3 k-mesh, bands at 3 k-points) and 53 s (5×5×5 k-mesh, bands at 7 k-points) on 16 vCPUs.", "HSE06+SOC single point with band energies (16 atoms, 3×3×3 k-mesh, bands at 3 k-points): 2.1 min on 16 vCPUs (Intel Xeon).", "Together these used 50 vCPU-minutes."]}}